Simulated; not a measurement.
{"molecule": "TeCl(NHtBu)", "what": "The cross section and rate for the ionisation of (tert-butylamido)chlorotellurium by electrons, with its polarisability, in the gas", "formula": "C4H10ClNTe", "ligands": {"NHtBu": "tert-butylamido"}, "about": "Each species is calculated as one molecule in vacuum, in its lowest form found. Molecules are chosen to fill series, and some have never been made.", "series": ["The ions of MCl(NHtBu), in the gas", "The ions of Te(NHtBu)X, in the gas", "The ions of TeClX, in the gas"], "method": {"structure": "The lowest form found of the neutral, a singlet, from starts that the learned potential OrbMol-v2 proposed. It was relaxed in ωB97X-D3(BJ), in PySCF.", "cross_section": "The binary-encounter-Bethe (BEB) model of Kim and Rudd (Phys. Rev. A 50, 3954), a formula with no fitted constant, on the binding and kinetic energies of Hartree–Fock orbitals from PySCF 2.15.1. Those are in def2-TZVP. The level with the largest share (93%) of the orbital that ωB97X-D3(BJ)'s ion lacks is moved to ωB97M-V's vertical ionisation energy, as is any that lies above that, and the others keep Hartree–Fock's energies, which are often too deep. The rates depend strongly on those levels, so they're rougher than the peak. It's the total over all the ions that a collision gives, but leaves out excitation followed by autoionisation. Orbitals of like energies are listed together. Atoms beyond Ne have that basis uncontracted, and SBKJC core potentials, after Huo and Kim (Chem. Phys. Lett. 319, 576). Ionisation from those cores is left out.", "on_G₀W₀'s_levels": "The same sum, on ωB97X-D3(BJ)'s orbitals in that basis, with their binding energies from PySCF's G₀W₀ (density-fitted, by analytic continuation), and with no level moved. Each estimates a band of the photoelectron spectrum, without spin–orbit coupling, though beyond about 20 eV a real band often breaks up into satellites. Levels that DFT puts deeper than 40 eV only keep DFT's energies, and are marked so. A level's make-up is Löwdin's, in the free atoms' orbitals.", "dipole_and_polarisability": "ωB97M-V without its VV10 term, in PySCF, with all electrons in x2c-TZVPPall and diffuse functions. The polarisability is the electronic part alone, from the dipole in small static fields."}, "checks_against_measurements": ["On 13 measured peak cross sections of main-group molecules (etchants, CO2 and halides of Si, Ga, Ge and Sn), BEB on Hartree–Fock's levels is off by a mean of 1.54 Å² (20.6%), and it misses the limits that were set beforehand (20% in values, 50% in their differences, and 85% of those with the right sign). Its mean signed error is -9.8%, and its largest is 3.71 Å². Its differences between related molecules are 38% off, and 10 of the 11 that are clearly not zero have the right sign. On those 13, BEB on G₀W₀'s levels is off by 22.7%, and misses the limits too. On 7 more (alcohols, oxides of nitrogen and C2H2), which are too few to judge, the two are off by 12.5% and 20.6%, or 16.1% and 19.5% with a rough value for SiMe4.", "The rates, and the cross sections away from the peak, aren't checked.", "On 240 measured photoelectron bands up to 20 eV, of 50 small closed-shell molecules with no metal (matched in order), G₀W₀ is off by a mean of 0.24 eV (1.6%) and at most 1.0 eV, which passes the limit of 3% that was set beforehand. On 58 measured first bands of closed shells, many with heavy atoms, G₀W₀ is off by a mean of 0.15 eV (1.3%) and at most 0.5 eV, which passes the limit of 3% that was set beforehand. Radicals' aren't checked.", "On 16 measured polarisabilities (of hydrides, halides, three metallocenes and OsO4), ωB97M-V is off by a mean of 0.31 Å³ (3.6%), which passes the limit of 6% that was set beforehand, as do its trends. It had no case like this one, so this counts as unchecked."], "vertical_ionisation_energy_eV": {"ωB97M-V": 8.24, "PBE0-D3(BJ)": 8.1, "r²SCAN-D4": 7.98, "B2GP-PLYP-D3(BJ)": 8.14, "CCSD(T)": 8.23}, "Hartree–Fock_orbitals_[binding_eV,kinetic_eV,electrons]": [[8.4, 15.7, 2, "moved to the ionisation energy"], [10.8, 40.9, 2], [11.6, 27.1, 2], [12.7, 23.4, 4], [13.0, 31.4, 2], [13.5, 31.2, 2], [14.1, 31.5, 2], [14.2, 28.3, 2], [14.5, 29.7, 2], [15.1, 26.4, 2], [15.7, 27.2, 2], [16.7, 26.5, 4], [17.8, 29.8, 2], [20.4, 32.7, 2], [22.0, 23.3, 2], [25.6, 34.6, 4], [28.4, 36.7, 2], [29.2, 16.4, 2], [32.9, 43.1, 2], [305.7, 435.9, 8], [423.8, 601.9, 2]], "BEB_cross_section_Å²": {"10 eV": 0.555, "12 eV": 1.3, "15 eV": 3.35, "20 eV": 7.92, "30 eV": 14.4, "50 eV": 19.5, "70 eV": 20.4, "100 eV": 19.6, "200 eV": 15.2, "500 eV": 8.79, "1000 eV": 5.29}, "its_peak": {"eV": 70, "Å²": 20.4}, "BEB_rate_coefficient_for_Maxwellian_electrons_m³_per_s": {"kT = 2 eV": {"value": 7.6e-16, "with_the_methods'_highest_and_lowest_ionisation_energies": [7.6e-16, 8.7e-16]}, "kT = 3 eV": {"value": 5.1e-15, "with_the_methods'_highest_and_lowest_ionisation_energies": [5.1e-15, 5.5e-15]}, "kT = 5 eV": {"value": 3e-14, "with_the_methods'_highest_and_lowest_ionisation_energies": [3e-14, 3.1e-14]}, "kT = 10 eV": {"value": 1.5e-13, "with_the_methods'_highest_and_lowest_ionisation_energies": [1.5e-13, 1.5e-13]}}, "on_G₀W₀'s_levels": {"G₀W₀_levels_[binding_eV,kinetic_eV,electrons,make-up]": [[8.2, 16.6, 2, "82% Te 5p"], [9.6, 42.0, 2, "64% N 2p"], [10.9, 28.2, 2, "59% Cl 3p"], [11.6, 22.9, 2, "77% Cl 3p"], [11.9, 27.3, 2, "39% Cl 3p, 31% C 2p"], [12.2, 31.3, 2, "55% C 2p"], [12.6, 29.2, 2, "42% C 2p, 23% H 1s"], [13.2, 32.2, 2, "36% C 2p, 21% H 1s"], [13.4, 28.9, 2, "56% C 2p, 41% H 1s"], [13.7, 30.0, 2, "50% C 2p, 35% H 1s"], [14.2, 26.5, 2, "54% C 2p, 31% H 1s"], [14.6, 27.6, 2, "44% C 2p, 25% H 1s"], [15.5, 27.3, 4, "55% C 2p, 21% H 1s"], [16.4, 30.4, 2, "51% C 2p, 21% H 1s"], [18.5, 36.0, 2, "26% H 1s, 25% N 2p"], [19.7, 22.0, 2, "47% Te 5s"], [22.6, 35.2, 4, "46% C 2s, 32% H 1s"], [24.5, 37.0, 2, "32% C 2s"], [24.7, 16.5, 2, "68% Cl 3s"], [27.9, 43.1, 2, "41% N 2s, 26% C 2s"], [279.8, 435.5, 8, "99% C 1s", "DFT's"], [392.6, 601.4, 2, "100% N 1s", "DFT's"]], "BEB_cross_section_Å²": {"10 eV": 0.625, "12 eV": 1.63, "15 eV": 4.43, "20 eV": 9.74, "30 eV": 17.0, "50 eV": 22.3, "70 eV": 23.1, "100 eV": 22.0, "200 eV": 16.9, "500 eV": 9.67, "1000 eV": 5.8}, "its_peak": {"eV": 67, "Å²": 23.1}, "BEB_rate_coefficient_for_Maxwellian_electrons_m³_per_s": {"kT = 2 eV": 9.5e-16, "kT = 3 eV": 6.4e-15, "kT = 5 eV": 3.7e-14, "kT = 10 eV": 1.8e-13}, "agreement": "Its first level, at 8.16 eV, is 1% below ωB97M-V's vertical ionisation energy without its spin–orbit shift. Its peak is 13% above that on Hartree–Fock's levels, and its rate at kT = 3 eV is 25% above theirs."}, "in_ωB97M-V": {"dipole_moment_D": 2.72, "mean_polarisability_Å³": 16.9}, "atoms_in_ωB97X-D3(BJ)_Å": "Te 0.000 0.000 0.000; Cl 1.271 -0.725 1.855; C -3.326 -0.533 0.605; C -2.436 -1.776 0.540; C -3.178 -2.911 -0.176; C -2.034 -2.216 1.954; N -1.246 -1.478 -0.290; H -3.615 -0.212 -0.407; H -2.806 0.301 1.100; H -4.239 -0.751 1.180; H -4.090 -3.183 0.377; H -2.545 -3.812 -0.244; H -3.463 -2.607 -1.195; H -2.923 -2.492 2.543; H -1.509 -1.405 2.481; H -1.359 -3.085 1.916; H -0.805 -2.309 -0.659", "run_times": ["ωB97X-D3(BJ) relaxations of a neutral species, with its vibrations, and its single points in four functionals and with spin–orbit coupling, and its ions at that structure, its Hartree–Fock orbitals and its dipole in small fields, in PySCF (17 atoms): 991 s on 8 vCPUs (AMD EPYC).", "ωB97X-D3(BJ) single points of a neutral and its cation, with the neutral's Hartree–Fock orbitals and G0W0 levels, in PySCF (17 atoms): 167 s on 8 vCPUs (Intel Xeon)."]}